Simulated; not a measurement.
{"formula": "V2Se", "space_group": "C2/m", "property": "surface energy and work function", "of": {"face": "(1 0 0)", "termination": "Se, with V at 0.15 Å beneath it as cut"}, "method": {"name": "r²SCAN on a slab", "program": "dft", "known_error": "In our r²SCAN tests on four faces of Fe and Ni, work functions were 0.25 to 1.0 eV too low, and Fe's mean surface energy matched measurement; other magnets' are untested."}, "notes": ["The slab was started in the crystal's magnetic order, and no other was tried at the face.", "The surface stress is rough: in our test on one face of a metal, it went from 0.8 to 1.9 N/m with the mesh and the thickness.", "The moments are sizes, for each element's outermost atoms, however deep those lie. Each is within a sphere whose radius is about 0.4 of its atom's shortest bond, so a change in that bond at the face changes the value by that alone.", "The cut breaks 17.4 V–V (2.77 to 2.86 Å) and 7.0 V–Se (2.63 Å) bonds per nm², for the two new faces together.", "The slab is bare and stoichiometric. A learned potential (PET-OMat) chose its cut and starting positions, from which r²SCAN relaxed it. A reconstruction may have been missed, and no other thickness was tried.", "The remaining notes are on the crystal's structure and ground state.", "r²SCAN can give a metal moments that are too large, or that the real one lacks, and can choose the wrong order.", "r²SCAN's large moments on V made several metals' volumes over 5% too large in our tests."], "values": {"surface_energy_J_per_m2": 0.95, "work_function_eV": 4.1, "tensile_surface_stress_averaged_over_directions_N_per_m": -0.4, "outer_atoms_move_out_from_slab_middle_A": {"Se": 0.07}, "moment_within_spheres_of_topmost_atoms_μB": {"V": 1.58}, "their_moment_within_spheres_in_the_crystal_μB": {"V": 1.17}}, "structure": {"cell": {"a": 13.33, "b": 3.294, "c": 8.713, "beta": 86.57}, "sites": [["V", "4i", 0.0834, 0, 0.0871], ["V", "4i", 0.2104, 0, 0.3618], ["V", "4i", 0.2618, 0, 0.883], ["V", "4i", 0.4099, 0, 0.1451], ["Se", "4i", 0.1489, 0, 0.6435], ["Se", "4i", 0.4278, 0, 0.6973]], "relaxed_in": "r²SCAN", "starting_structure": "a calculated one from the Alexandria database", "slab": {"atoms": 24, "thickness_A": 13.3, "surface_cell": {"a": 3.29, "b": 8.71, "gamma": 90.0}}}, "ground_state": {"method": "r²SCAN", "program": "dft", "energy_above_hull_meV_per_atom": 115, "magnetic_order": "antiferromagnetic"}, "run_times": {"this_property": ["The learned potential PET-OMat, first guess at the structure, which DFT may not use (24 atoms): 10 s on 4 vCPUs (AMD EPYC).", "The learned potential PET-OMat, screening and relaxations of candidate slabs, 3 runs (at most 96 atoms): from 47 s (1 face) to 4.1 min (13 faces) on 16 vCPUs (AMD EPYC), summing to 7.2 min.", "r²SCAN relaxation in a fixed cell, 3 runs (spin-polarised, cell with vacuum): from 84 s (24 atoms, 55 k-points, 6 steps) to 2.4 min (48 atoms, 22 k-points, 8 steps) on 16 vCPUs (AMD EPYC), summing to 5.4 min.", "r²SCAN single point, 6 runs (spin-polarised): from 72 s (24 atoms, 680 k-points) to 2.0 min (48 atoms, 85 k-points, cell with vacuum) on 16 vCPUs, summing to 8.8 min.", "Together these used 5.7 vCPU-hours.", "These runs were for 3 cuts of its faces together."]}}